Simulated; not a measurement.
{"formula": "WFeRhIr", "space_group": "I-4m2", "property": "magnetic ground state among collinear orders", "method": {"name": "r²SCAN", "program": "dft", "known_error": "On metals of V to Ni other than oxides and halides in our tests, it told rightly whether a magnet has a net moment or is an antiferromagnet in 82 of 96, made strong magnets' net moments 14% too large on average, and gave moments to 13 of 22 that have no magnetic order. Its competing phases and elements may have used any of our builds. Put on one zero, their energies agreed within 0.13 meV per atom in nine of ten, but about one magnetic run in fifty ended in another state."}, "notes": ["The moments are spins alone, and a site's is that within a sphere whose radius is about 0.4 of its atom's shortest bond.", "The values with spin–orbit coupling rest on a further run, with no atom moved and the spins started along c. All the others leave it out.", "Moments that are too large can reverse the polarisation's sign, as they do in iron.", "r²SCAN puts the magnetic metals Cr, Fe and Co too low in energy beside many of their compounds, so one that has been made can seem unstable, most of all where that element is among its competing phases.", "In our tests r²SCAN made most magnetic metals' net moments too large, a few by over half. A weak moment can be several times too large, and even a large one may not be real."], "caution": "Some of these results are doubtful; see the notes after them.", "values": {"magnetic_order": "ferromagnetic", "kind_of_order_is_decided_in_this_method": true, "net_moment_μB_per_formula_unit": 2.79, "magnetisation_T": 0.58, "site_moments_μB": {"W": -0.22, "Fe": 2.93, "Rh": 0.11, "Ir": 0.14}, "spin_polarisation_at_fermi_level_percent": -24, "with_spin_orbit": {"sizes_of_spin_moments_μB": {"W": 0.21, "Fe": 2.91}, "net_spin_moment_μB_per_formula_unit": 2.79}, "without_it_on_the_same_k_points": {"sizes_of_spin_moments_μB": {"W": 0.22, "Fe": 2.93}, "net_spin_moment_μB_per_formula_unit": 2.8}, "list_of_orders": [{"order": "parallel spins", "energy_meV_per_magnetic_atom": 0}, {"order": "spins opposed in none of the Fe–Fe pairs at 3.87 Å, half at 4.62 Å and all at 7.44 Å", "energy_meV_per_magnetic_atom": 25}, {"order": "spins opposed in none of the Fe–Fe pairs at 3.87 Å, all at 4.62 Å and none at 7.44 Å", "energy_meV_per_magnetic_atom": 38}, {"order": "spins opposed in all of the Fe–Fe pairs at 3.87 Å, half at 4.62 Å and none at 7.44 Å", "energy_meV_per_magnetic_atom": 59}]}, "structure": {"cell": {"a": 3.869, "c": 7.442}, "sites": [["W", "2a", 0, 0, 0], ["Fe", "2b", 0, 0, 0.5], ["Rh", "2c", 0, 0.5, 0.25], ["Ir", "2d", 0, 0.5, 0.75]], "relaxed_in": "r²SCAN", "starting_structure": "a calculated one from the Alexandria database"}, "ground_state": {"method": "r²SCAN", "program": "dft", "energy_above_hull_meV_per_atom": 47}, "notes_on_the_results": {"notes": ["By their coarse meshes of k-points, the list's energies can be several meV off.", "The polarisation is averaged over about 0.1 eV, and is negative since it favours the minority spin.", "This is the lowest state found from eight collinear starts. The list's distances and energies, per Fe, are from rougher runs with fewer k-points, on the structure relaxed from parallel spins. With the two compared states relaxed and with the full k-points, the best other state of short period (spins opposed in none of the pairs at 3.87 Å, all at 4.62 Å and none at 7.44 Å) lies 37 meV per Fe higher. An order that turns over less often, as with two layers up and two down, or unevenly, as with one spin in four, lies closer to parallel spins, at +26 meV per Fe with the full k-points, but isn't counted as the best other state. The list leaves out further states, from +73 up."]}}